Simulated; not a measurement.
{"formula": "Rb3Sr(PO4)2", "space_group": "C2/m", "property": "Bader charges", "method": {"name": "r²SCAN, with Bader's analysis of the density", "program": "our DFT code", "known_error": "In our tests on over 100 crystals, our DFT code's and VASP's mean charges of an element differed by 0.01 e in the median, and by about 0.3 e at most, in perchlorates, where our DFT code's match a calculation with all the electrons."}, "notes": ["Sites are numbered by element in the order of the structure's list, and are given only where an element's atoms differ by 0.05 e or more.", "A Bader charge is not an oxidation state: in a salt it's usually smaller, and in an alloy it also counts how the atoms share the space.", "Our own script averages the atoms' charges, and gives any maximum of the density on a bond between two like atoms of a non-metal or metalloid to those atoms.", "The remaining notes are on the crystal's structure and ground state.", "r²SCAN can choose the wrong magnetic order, or give one to a crystal that really has none."], "caution": "The crystal's structure or ground state is in some doubt; see the notes after the results.", "structure": {"cell": {"a": 10.368, "b": 5.932, "c": 7.745, "beta": 96.09}, "sites": [["Rb", "2a", 0, 0, 0], ["Rb", "4i", 0.3273, 0, 0.2993], ["Sr", "2c", 0, 0, 0.5], ["P", "4i", 0.3485, 0, 0.7537], ["O", "4i", 0.1996, 0, 0.7127], ["O", "4i", 0.3743, 0, 0.9553], ["O", "8j", 0.093, 0.2875, 0.3212]], "relaxed_in": "r²SCAN", "starting_structure": "a calculated one from the Alexandria database"}, "values": {"mean_charges_e": {"Rb": 0.88, "Sr": 1.68, "P": 3.85, "O": -1.5}, "charges_of_unlike_sites_e": {"O1": -1.52, "O2": -1.31, "O3": -1.59}, "mean_basin_volumes_Å3": {"Rb": 25.2, "Sr": 16.6, "P": 2.8, "O": 17.4}}, "ground_state": {"method": "r²SCAN", "program": "our DFT code", "energy_above_hull_meV_per_atom": 44, "magnetic_order": "ferromagnetic", "kind_of_order_is_decided_in_this_method": false}, "notes_on_the_results": {"notes": ["The remaining notes are on the crystal's structure and ground state.", "The crystal's relaxation began in space group P-3m1 with 14 atoms in the primitive cell, and didn't keep that symmetry.", "The magnetic order is undecided, since the lowest states are too close to rank with confidence.", "The gap depends on the order: in r²SCAN and on the same k-points, another state, with opposed spins and no net moment, has a gap that is 0.12 eV wider.", "Where a spin is spread over several atoms, as here, the gap in r²SCAN was typically about half of HSE06's in our tests."]}, "run_times": {"this_property": ["Our DFT code, r²SCAN single point with Bader charges (28 atoms, 192 k-points, spin-polarised): 2.5 min on 16 vCPUs (Intel Xeon)."]}}